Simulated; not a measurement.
{"formula": "ThCuSb", "space_group": "P-6m2", "property": "relaxed structure and formation energy", "method": {"name": "r²SCAN", "program": "our DFT code", "known_error": "On compounds other than oxides and halides in our tests, it missed measured formation enthalpies by 0.06 eV per atom and volumes by 1.6% on average. Its competing phases and elements may have used any of our builds. Put on one zero, their energies agreed within 0.13 meV per atom in nine of ten, but about one magnetic run in fifty ended in another state."}, "notes": ["A learned potential took the relaxation's first steps, and DFT finished it. No distortion of lower symmetry was looked for, except any that an order of spins or orbitals brings, so the crystal may be unstable against one.", "The values with spin–orbit coupling rest on a further run, with no atom moved. All the others leave it out. In our tests on ThN and ThTe, the coupling raised the formation energy by 0.01 eV per atom in our DFT code, but by 0.06 and 0.03 in VASP.", "The hull is built from a list of measured and predicted phases of these elements, in the same method. Most of those were relaxed by a learned potential and then loosely by DFT, which in a few left the potential's cell as it was.", "In our tests the cohesive energies of 22 transition metals missed by 0.4 eV per atom on average, and a compound carries its elements' errors in proportion.", "In our tests the cohesive energies of Th to Cm missed by up to 1 eV per atom.", "The states at the Fermi level are averaged over about 0.1 eV.", "The formation energy is relative to fcc Th, fcc Cu and rhombohedral Sb.", "Our list of phases has no other structure of this formula, so none was compared.", "Thorium has no stable isotope, so this crystal is radioactive."], "values": {"formation_energy_eV_per_atom": -0.693, "energy_above_hull_meV_per_atom": 38, "cohesive_energy_eV_per_atom": 4.82, "band_gap_eV": 0.0, "states_at_fermi_level_per_eV_per_atom": 0.18, "unenhanced_sommerfeld_coefficient_mJ_per_K2_per_mol_of_atoms": 0.42, "density_g_per_cm3": 9.88, "volume_Å3_per_atom": 23.39, "magnetic_order": "none", "formation_energy_with_spin_orbit_eV_per_atom": -0.696, "band_gap_with_spin_orbit_eV": 0.0, "states_at_fermi_level_with_spin_orbit_per_eV_per_atom": 0.17, "dimensions_of_bonding": 3, "is_polar": false, "nearest_neighbours_Å": {"Cu–Sb": 2.51, "Th–Cu": 3.3}, "neighbours": {"Th": "6 Cu at 3.30 Å and 6 Sb at 3.30 Å", "Cu": "3 Sb at 2.51 Å and 6 Th at 3.30 Å", "Sb": "3 Cu at 2.51 Å and 6 Th at 3.30 Å"}, "lowest_mixture_of_other_formulas": [{"formula": "ThSb", "space_group": "Fm-3m", "share_of_atoms": 0.667, "formation_energy_eV_per_atom": -1.097, "structure_is_from": "the Materials Project"}, {"formula": "Cu", "share_of_atoms": 0.333}], "energy_above_that_mixture_meV_per_atom": 38}, "structure": {"cell": {"a": 4.346, "c": 4.289}, "sites": [["Th", "1a", 0, 0, 0], ["Cu", "1d", "1/3", "2/3", 0.5], ["Sb", "1f", "2/3", "1/3", 0.5]], "relaxed_in": "r²SCAN", "before_relaxation": {"source": "a calculated one from the Alexandria database", "space_group": "P-6m2", "cell": {"a": 4.389, "c": 4.229}, "sites": [["Th", "1a", 0, 0, 0], ["Cu", "1d", "1/3", "2/3", 0.5], ["Sb", "1f", "2/3", "1/3", 0.5]]}}, "notes_on_the_results": {"notes": ["No lower state came from starting with parallel spins.", "It has no gap, as the valence and conduction bands overlap, by at least 0.50 eV.", "With spin–orbit coupling it has no gap, as the valence and conduction bands overlap by at least 0.42 eV. Without it there is none, as they overlap by at least 0.50 eV. The two overlaps come from different k-points, so a change in them needn't all be the coupling's."]}, "run_times": {"relaxation_and_ground_state": ["The learned potential PET-MAD, first guess at the structure, which DFT may not use (3 atoms): 10 s on 4 vCPUs (Intel Xeon).", "Our DFT code, r²SCAN single point, 4 runs (3 atoms): from 9 s (8×8×8 k-mesh, light settings) to 15 s (8×8×8 k-mesh, spin-polarised, light settings) on 4 vCPUs (Intel Xeon), summing to 47 s.", "Our DFT code, r²SCAN relaxation (3 atoms, 9×9×9 k-mesh, 5 steps): 22 s on 4 vCPUs (Intel Xeon).", "Our DFT code, r²SCAN relaxation (3 atoms, 3,600 k-points, 5 steps): 14 s on 16 vCPUs (Intel Xeon).", "Our DFT code, r²SCAN single point with band energies, 4 runs (3 atoms, 9×9×9 k-mesh): from 9 s (bands at 14 k-points) to 30 s (bands at 793 k-points) on 4 vCPUs (Intel Xeon), summing to 67 s.", "Our DFT code, r²SCAN single point with density of states (3 atoms, 2,366 k-points): 24 s on 4 vCPUs (Intel Xeon).", "Our DFT code, r²SCAN+SOC single point with density of states (3 atoms, 2,366 k-points): 11 s on 16 vCPUs (Intel Xeon).", "Our DFT code, r²SCAN+SOC single point with band energies (3 atoms, 2,366 k-points, bands at 11 k-points): 24 s on 16 vCPUs (Intel Xeon).", "Together these used 24 vCPU-minutes."]}}